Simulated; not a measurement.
{"formula": "ZrRuPtZn", "space_group": "F-43m", "property": "Bader charges", "method": {"name": "r²SCAN, with Bader's analysis of the density", "program": "our DFT code", "known_error": "In our tests on over 100 crystals, our DFT code's and VASP's mean charges of an element differed by 0.01 e in the median, and by about 0.3 e at most, in perchlorates, where our DFT code's match a calculation with all the electrons."}, "notes": ["A Bader charge is not an oxidation state: in a salt it's usually smaller, and in an alloy it also counts how the atoms share the space.", "Our own script averages the atoms' charges, and gives any maximum of the density on a bond between two like atoms of a non-metal or metalloid to those atoms.", "Electrons between the atoms, as in an electride, count as an atom's unless the density has a maximum there.", "The values leave out spin–orbit coupling."], "structure": {"cell": {"a": 6.316}, "sites": [["Zr", "4a", 0, 0, 0], ["Ru", "4c", 0.25, 0.25, 0.25], ["Pt", "4d", 0.75, 0.75, 0.75], ["Zn", "4b", 0.5, 0.5, 0.5]], "relaxed_in": "r²SCAN", "starting_structure": "a calculated one from the Alexandria database"}, "values": {"mean_charges_e": {"Zr": 1.75, "Ru": -0.71, "Pt": -1.38, "Zn": 0.35}, "mean_basin_volumes_Å3": {"Zr": 11.9, "Ru": 18.2, "Pt": 21.1, "Zn": 11.7}}, "ground_state": {"method": "r²SCAN", "program": "our DFT code", "energy_above_hull_meV_per_atom": 0, "magnetic_order": "none"}, "run_times": {"this_property": ["Our DFT code, r²SCAN single point with Bader charges (4 atoms, 15×15×15 k-mesh): 15 s on 4 vCPUs (AMD EPYC)."]}}